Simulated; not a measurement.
{"formula": "Hf6InGa", "space_group": "P4/mmm", "property": "electric field gradients and quadrupole couplings", "method": {"name": "r²SCAN", "program": "dft", "known_error": "In our tests on 74 crystals, 83 quadrupole couplings of various elements lay typically 10% from the measured ones, and within 25% four times in five, though small ones can be far off."}, "notes": ["The gradients are for atoms at rest. Vzz is the tensor's principal value of largest size. A coupling is the size of eQVzz/h, for the isotope's tabulated quadrupole moment Q (Stone, IAEA, INDC(NDS)-0833, 2021). A site's number counts its element's sites in the structure's order.", "Spin–orbit coupling is left out, which can move the gradients at and beside Hf and In. In our tests it moved some heavy elements' by next to nothing, and Bi's in Bi₂Se₃ by over half."], "caution": "Some of these results are doubtful; see the notes after them.", "values": {"sites": {"Hf1": {"Vzz_1e21_V_per_m2": -16.1, "asymmetry": 0.0, "isotope": "177Hf", "quadrupole_coupling_size_MHz": 1308, "highest_NQR_line_MHz": 280}, "Hf2": {"Vzz_1e21_V_per_m2": -9.03, "asymmetry": 0.0, "isotope": "177Hf", "quadrupole_coupling_size_MHz": 736, "highest_NQR_line_MHz": 158}, "Hf3": {"Vzz_1e21_V_per_m2": -12.9, "asymmetry": 0.01, "isotope": "177Hf", "quadrupole_coupling_size_MHz": 1052, "highest_NQR_line_MHz": 225}, "In": {"Vzz_1e21_V_per_m2": 0.75, "asymmetry": 0.0, "isotope": "115In", "quadrupole_coupling_size_MHz": 14.0, "highest_NQR_line_MHz": 2.34}, "Ga": {"Vzz_1e21_V_per_m2": -0.6, "asymmetry": 0.0, "Vzz_axis": "along c", "isotope": "69Ga", "quadrupole_coupling_size_MHz": 2.46, "highest_NQR_line_MHz": 1.23}}}, "structure": {"cell": {"a": 4.356, "c": 8.703}, "sites": [["Hf", "1a", 0, 0, 0], ["Hf", "1b", 0, 0, 0.5], ["Hf", "4i", 0, 0.5, 0.2576], ["In", "1c", 0.5, 0.5, 0], ["Ga", "1d", 0.5, 0.5, 0.5]], "relaxed_in": "r²SCAN", "starting_structure": "a calculated one from the Alexandria database"}, "ground_state": {"method": "r²SCAN", "program": "dft", "energy_above_hull_meV_per_atom": 51, "magnetic_order": "none"}, "notes_on_the_results": {"notes": ["By Löwdin's projections, Ga's p orbital along the axis of Vzz holds 0.88 electrons, and the two across it 0.87 each on average. These counts move charge from anions to cations, so they compare only between sites with like neighbours, and to about 0.03 electron. In our tests an imbalance of under 0.2 electron followed the gradient poorly.", "At Hf1, Hf2, Hf3 and In, a coarser mesh of k-points may change the gradient by up to a quarter, or by 0.04 × 10²¹ V/m² where it is small."]}, "run_times": {"this_property": ["r²SCAN single point with electric field gradients (8 atoms, 2,366 k-points): 17 s on 16 vCPUs (AMD EPYC).", "r²SCAN single point with electric field gradients (8 atoms, 1,152 k-points): 33 s on 4 vCPUs (AMD EPYC).", "r²SCAN single point (8 atoms, 512 k-points): 20 s on 4 vCPUs (AMD EPYC).", "Together these used 8.1 vCPU-minutes."]}}